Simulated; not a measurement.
{"formula": "SrTi(PO4)2", "space_group": "C2/c", "property": "large polarons", "method": {"name": "r²SCAN, by Fröhlich's model and Feynman's solution of it, from the band masses, the Born charges and the vibrations at Γ", "program": "dft", "known_error": "In our tests on six simple semiconductors and halides, the electrons' coupling lay within 20% of the value that follows from measurements in five (listed by Devreese, arXiv:cond-mat/0004497) and was half of it in CuCl (whose measured phonon we took from memory), and holes, edges of d or f bands and compounds of Pb, Bi or Po weren't tested."}, "notes": ["Masses are in electron masses, at the polar phonons' energy from each band edge, and α is the Fröhlich coupling. The model leaves out short-range forces, which can trap a carrier whatever its α.", "Here k is in the reciprocal vectors of the cell that is given.", "The remaining notes are on the crystal's structure and ground state.", "In a wide-gap oxide of Ti, V, Nb, Ta, Mo or W, the gap in r²SCAN is typically 0 to 15% below the measured edge of absorption, by our tests."], "values": {"electron_frohlich_coupling": null, "electron_polaron_binding_meV": null, "electron_polaron_mass_m_e": null, "hole_frohlich_coupling": 7.13, "hole_polaron_binding_meV": null, "hole_polaron_mass_m_e": null, "mean_longitudinal_polar_phonon_meV": 74}, "structure": {"cell": {"a": 16.503, "b": 5.186, "c": 8.154, "beta": 116.66}, "sites": [["Sr", "4e", 0, 0.6839, 0.25], ["Ti", "4c", 0.25, 0.25, 0], ["P", "8f", 0.1422, 0.2375, 0.256], ["O", "8f", 0.0483, 0.2825, 0.1036], ["O", "8f", 0.1455, 0.0227, 0.8525], ["O", "8f", 0.1653, 0.4591, 0.3986], ["O", "8f", 0.2164, 0.2307, 0.1917]], "relaxed_in": "r²SCAN", "starting_structure": "a measured one from the Crystallography Open Database"}, "ground_state": {"method": "r²SCAN", "program": "dft", "energy_above_hull_meV_per_atom": 0, "magnetic_order": "none"}, "notes_on_the_results": {"notes": ["ε∞ is 3.33 and ε₀ is 11.9, and 1/ε∞ − 1/ε₀, as a mean over directions, is 0.216. The longitudinal polar modes that screen most lie between 39 and 146 meV. One mean stands for them only roughly.", "Electrons, at Γ: the conductivity mass is 3.8, and α uses ⟨√m⟩² = 6.4, over 2 bands. Summed over the polar modes, α is 7.77, and with a mean phonon of 73 meV the length √(ħ/2mω) is 2.9 Å. The polaron is bound by 679 meV, and its mass is 1200. With the band's anisotropy, the coupling is taken to add to the polaron's mass as α = 12.28 would in a round band. The bands' mixing, which is left out, would make the polaron heavier. By direction and band, the masses run from about 1.4 to 53 or more, so one mass stands for them only roughly. The polaron's binding and mass are unsure, since so strongly coupled a carrier may well trap itself and hop, which a large polaron's model doesn't describe. None of these numbers for the electrons counts as a value, since in r²SCAN another valley at the zone-boundary point k = (1, 0, 0), or a flat stretch of the band, lies within 0.05 eV of their edge, and the model leaves that out.", "Holes, at the zone-boundary point k = (1, 0, 0): the conductivity mass is 4.3, and α uses ⟨√m⟩² = 5.5, over 2 bands. Summed over the polar modes, α is 7.13, and with a mean phonon of 74 meV the length √(ħ/2mω) is 3.1 Å. The polaron is bound by 616 meV, and its mass is 230. With the band's anisotropy, the coupling is taken to add to the polaron's mass as α = 8.73 would in a round band. The bands' mixing, which is left out, would make the polaron heavier. By direction and band, the masses run from about 2.8 to 31 or more, so one mass stands for them only roughly. The polaron's binding and mass count as no value, since so strongly coupled a carrier may well trap itself and hop, which a large polaron's model doesn't describe."]}, "run_times": {"this_property": ["r²SCAN DFPT Γ-point phonons, permittivity and Born charges with their ground state (24 atoms, 36 k-points, 36-point k-mesh for the density and further k-points of its own for the field's response): 65 s on 16 vCPUs (AMD EPYC).", "r²SCAN single point with band energies, 2 runs (24 atoms, 36 k-points, bands at 105 k-points): 14 to 16 s each on 16 vCPUs (AMD EPYC).", "r²SCAN single point with band energies, 2 runs (24 atoms, 36 k-points, bands at 5 k-points): 16 to 18 s each on 4 vCPUs (AMD EPYC).", "Together these used 28 vCPU-minutes."]}}